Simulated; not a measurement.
{"formula": "Na2ZnAlF7", "space_group": "Imma", "property": "dielectric response", "method": {"name": "r²SCAN perturbation theory, at 0 K", "program": "dft", "known_error": "In our tests against measurements, in r²SCAN, electronic permittivities of main-group and closed-shell compounds were typically 4% too high (65 crystals)."}, "notes": ["The indices and the reflectance, at normal incidence, hold well below the gap and above the vibrations, and the polarisability is by Clausius and Mossotti's relation. A single permittivity is a mean over directions, and the single index and the reflectance follow from the mean electronic permittivity. The principal indices are listed lowest first, and the birefringence is their spread.", "Tensors have x along a and y in the plane of a and b, and a Born tensor is that of the atom at its site's listed position, with a row for each direction of the field. An element's sites are numbered in the structure's order.", "The listed frequencies are harmonic, at Γ and transverse, with each degenerate set given once, and a negative one is imaginary. Stability away from Γ wasn't calculated.", "The remaining notes are on the crystal's structure and ground state.", "The gap of a halide in r²SCAN is typically 25 to 35% too narrow, by our tests."], "caution": "Some of these results are doubtful; see the notes after them.", "structure": {"cell": {"a": 7.052, "b": 10.104, "c": 7.352}, "sites": [["Na", "4a", 0, 0, 0], ["Na", "4c", 0.25, 0.25, 0.25], ["Zn", "4d", 0.25, 0.25, 0.75], ["Al", "4b", 0, 0, 0.5], ["F", "4e", 0, 0.25, 0.8745], ["F", "8h", 0, 0.0829, 0.278], ["F", "16j", 0.1862, 0.112, 0.5638]], "relaxed_in": "r²SCAN", "starting_structure": "a measured one from the Crystallography Open Database"}, "values": {"static_permittivity": null, "electronic_permittivity": 1.96, "ionic_permittivity": null, "refractive_index": 1.4, "principal_refractive_indices": [1.397, 1.4, 1.401], "birefringence": 0.005, "reflectance_below_the_gap": 0.028, "electronic_polarisability_Å3_per_formula_unit": 7.57, "static_permittivity_tensor": null, "electronic_permittivity_tensor": [[1.96, 0, 0], [0, 1.96, 0], [0, 0, 1.95]], "born_charges_e": [{"site": "Na1", "mean": 1.09, "tensor": [[1.12, 0, 0], [0, 1.05, -0.08], [0, -0.09, 1.09]]}, {"site": "Na2", "mean": 1.12, "tensor": [[1.06, 0, -0.05], [0, 1.12, 0], [-0.07, 0, 1.17]]}, {"site": "Zn", "mean": 2.17, "tensor": [[2.24, 0, 0], [0, 2.16, 0], [0.05, 0, 2.1]]}, {"site": "Al", "mean": 2.84, "tensor": [[2.83, 0, 0], [0, 2.95, 0.07], [0, 0.23, 2.75]]}, {"site": "F1", "mean": -1.05, "tensor": [[-1.45, 0, 0], [0, -0.81, 0], [0, 0, -0.89]]}, {"site": "F2", "mean": -1.0, "tensor": [[-0.85, 0, 0], [0, -0.96, 0.13], [0, 0.14, -1.19]]}, {"site": "F3", "mean": -1.04, "tensor": [[-1.02, -0.26, -0.14], [-0.26, -1.14, -0.28], [-0.16, -0.31, -0.96]]}], "infrared_active_frequencies_cm-1": [-13, 16, 42, 97, 105, 105, 119, 121, 126, 144, 148, 151, 170, 177, 189, 189, 224, 249, 251, 269, 297, 303, 345, 366, 372, 432, 444, 451, 478, 539, 544, 615, 622, 644], "permittivity_that_each_adds": null, "other_optical_frequencies_cm-1": [52, 91, 92, 124, 126, 138, 143, 145, 145, 163, 173, 217, 226, 241, 287, 292, 327, 328, 336, 340, 363, 404, 428, 438, 486, 564, 585, 615, 637], "highest_polar_longitudinal_frequency_cm-1": 711}, "ground_state": {"method": "r²SCAN", "program": "dft", "energy_above_hull_meV_per_atom": 7, "magnetic_order": "none"}, "notes_on_the_results": {"notes": ["The static permittivity is too unsure to count as a result. A polar vibration, at 13i cm⁻¹, is too near zero to tell whether the crystal would distort, since for such a vibration a real frequency under 27 cm⁻¹ can't be told from an imaginary one. From the electrons and the real vibrations alone, the static permittivity would be 13.0 along a, 27.0 along b and 8.04 along c, with a mean of 16.0. That leaves out a polar vibration that came out imaginary or at zero, so a real crystal's value may be far higher for a field along that vibration's dipole.", "The lowest optical vibration's kinetic energy is 92% Na, and the highest one's 55% F and 45% Al.", "By site, the lowest vibration's kinetic energy is 61% Na2 and 31% Na1.", "The structure's symmetry forbids piezoelectricity."]}, "run_times": {"this_property": ["r²SCAN DFPT Γ-point phonons, permittivity and Born charges with their ground state (22 atoms, 45 k-points, further k-points of its own for the field's response): 74 s on 16 vCPUs (Intel Xeon)."]}}